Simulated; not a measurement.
{"material": "V₃Pd on InAlAs₂(001)", "family": "metallic compounds on III–V and II–VI semiconductors", "design": {"semiconductor": "InAlAs2", "face": "(001)", "contact": "V3Pd"}, "name": "V₃Pd on InAlAs₂(001)", "semiconductor": "InAlAs2", "semiconductor_face": "(001)", "contact": "V3Pd", "contact_structure": "relaxed from COD 1523039", "contact_space_group": "Pm-3n", "spin": "none, so any magnetic order is left out", "terminating_element": null, "segregated_element": null, "method": "Periodic cells of alternating semiconductor and contact, each with two interfaces and its own orientation of the contact, which takes the strain. The learned potential PET-MAD chose each cell's endings and arrangement. Our DFT code then relaxed all but the semiconductor's middle in r²SCAN (PAW, 480 eV). A barrier joins r²SCAN's Fermi level to the bulk's HSE06 band edges through the electrostatic potential in that middle, with spin–orbit coupling in the valence edge. It and the interface energy are means of the cell's two interfaces. The interface energy is against the bulk semiconductor and the strained contact, whose strain energy is the learned potential's, at the chemical potentials given, which are in the middle of any range that is left free, and against the pure element for any added atoms. That with no reservoir has each cell at the potentials that favour it least, of those that the two crystals allow with the difference between the two mixed elements held as given. A relaxation has settled once its forces are under 0.12 eV/Å and the next step promises under 0.03 eV, or once they are under 0.35 eV/Å and two steps have gained under 0.03 eV.", "check_against_measurements": {"summary": "This method failed its comparison with measurements on such contacts. Against 47 published barriers of cleanly laid contacts on III–V crystals, nearly all pure metals and two on an antimony-covered face, it was 0.30 eV off (root mean square), and 0.19 eV too low on average. The difference between two contacts on one crystal was 0.22 eV off, which is worse than the 0.17 eV of predicting none, though the difference between two semiconductors under one metal did beat that. These compounds, the ordered alloys and interface energies are unchecked. So these values are this method's, and aren't known to be a real contact's.", "properties": {}}, "notes": ["arsenic's chemical potential is against its layers as r²SCAN relaxed them, which lie much further apart than in grey arsenic", "every interface is clean and at 0 K; the search lets the outer 3 to 4 Å of each crystal mix, which for a reactive metal can take up most or all of the contact, as that may be only 11 Å thick", "the search is short and can miss the lowest arrangement, and the barriers have no image lowering or band bending", "the k-mesh is shifted to leave out the zone's centre, so states at a band's very edge aren't sampled; a negative barrier means that the Fermi level lies in the band, and its size is rough", "VASP supplied the band edges' small steps from the k-mesh to the true extrema, and the spin–orbit shift", "the two mixed elements' chemical potentials differ as the energies of formation of InAs and AlAs do, or as nearly as the contact allows", "InAlAs₂ is an ordered crystal, which stands for the alloy with equal parts"], "caution": "Some of these results are doubtful; see the notes after them.", "electron_barrier_eV": 0.6, "hole_barrier_eV": 0.76, "hse06_band_gap_eV": 1.36, "interface_energy_J_per_m2": 0.78, "interface_energy_with_no_reservoir_J_per_m2": 1.05, "values_are": "means over the cells", "cells_without_a_result": 0, "barrier_standard_error_eV": 0.23, "barrier_standard_error_is": "from the difference between a cell's two interfaces", "chemical_potentials_against_the_elements_eV": {"In": -0.37, "Al": -0.85, "As": -0.37, "V": -0.09, "Pd": -0.28}, "cells": [{"contact_face": "(110)", "contact_strains_percent": [6.5, 0.4], "area_angstrom2": 103.6, "formula": "Al24As54In24Pd20V73", "electron_barrier_eV": 0.56, "hole_barrier_eV": 0.8, "interface_energy_J_per_m2": 0.64, "rough_electron_barriers_at_the_semiconductors_upper_and_lower_faces_from_the_field_in_its_middle_eV": [0.62, 0.5], "k_mesh": [4, 2, 1], "largest_force_eV_per_angstrom": 0.068, "relaxation_settled": true, "thickest_mixed_layer_angstrom": 2.2, "contact_atoms": 93, "contact_atoms_over_3.6_angstrom_from_the_semiconductors": 54, "structure_from_the_learned_potential": {"lattice_angstrom": [[8.311, 0.0, 0.0], [0.0, 12.467, 0.0], [3.227, 1.467, 37.111]], "species": ["V", "V", "V", "V", "V", "V", "Pd", "Pd", "Pd", "Pd", "Pd", "Pd", "V", "V", "V", "V", "V", "V", "V", "V", "V", "V", "V", "V", "V", "V", "V", "V", "V", "V", "As", "As", "As", "As", "As", "As", "Pd", "In", "In", "In", "In", "In", "In", "As", "As", "As", "As", "As", "As", "Al", "Al", "Al", "Al", "Al", "Al", "As", "As", "As", "As", "As", "As", "In", "In", "In", "In", "In", "In", "As", "As", "As", "As", "As", "As", "Al", "Al", "Al", "Al", "Al", "Al", "As", "As", "As", "As", "As", "As", "In", "In", "In", "In", "In", "In", "As", "As", "As", "As", "As", "As", "Al", "Al", "Al", "Al", "Al", "Al", "As", "As", "As", "As", "As", "As", "In", "In", "In", "In", "In", "In", "As", "As", "As", "As", "As", "As", "Pd", "Al", "Al", "Al", "Al", "Al", "V", "As", "Al", "As", "As", "As", "As", "As", "V", "V", "V", "V", "V", "V", "V", "V", "V", "V", "V", "V", "V", "V", "V", "V", "V", "V", "Pd", "Pd", "Pd", "Pd", "Pd", "Pd", "V", "V", "V", "V", "V", "V", "V", "V", "V", "V", "V", "V", "V", "V", "V", "V", "V", "V", "Pd", "Pd", "Pd", "Pd", "Pd", "Pd", "V", "V", "V", "V", "V", "V", "V", "V", "V", "V", "V", "V"], "cartesian_positions_angstrom": [[4.238, 4.679, -16.08], [7.002, 0.533, -16.032], [4.193, 7.825, -16.067], [6.971, 3.651, -16.052], [1.419, 11.956, -16.015], [1.455, 8.851, -16.029], [6.281, 6.245, -15.316], [0.731, 2.088, -15.251], [2.144, 6.266, -15.301], [7.682, 10.412, -15.233], [4.941, 2.096, -15.226], [3.478, 10.394, -15.2], [8.352, 7.821, -14.538], [8.379, 4.678, -14.542], [5.608, 8.835, -14.493], [2.816, 3.65, -14.505], [5.549, 11.941, -14.444], [2.883, 0.555, -14.438], [8.376, 0.032, -13.618], [4.212, 6.235, -13.651], [5.629, 4.181, -13.622], [2.801, 8.327, -13.551], [6.974, 2.127, -13.458], [1.426, 10.362, -13.436], [6.932, 6.666, -12.818], [1.473, 2.666, -12.809], [1.492, 5.743, -12.817], [6.97, 9.796, -12.769], [4.245, 10.892, -12.737], [4.244, 1.661, -12.711], [4.957, 8.243, -12.2], [3.511, 4.204, -12.208], [0.62, 8.116, -12.153], [7.802, 4.264, -12.167], [6.251, 12.395, -12.124], [2.214, 0.127, -12.103], [0.137, 11.434, -11.138], [2.351, 9.945, -10.593], [6.233, 2.316, -10.501], [6.309, 6.293, -10.198], [2.041, 6.135, -10.186], [2.037, 2.288, -10.132], [6.246, 10.077, -10.06], [0.204, 10.408, -8.672], [8.19, 2.088, -8.635], [4.214, 2.104, -8.676], [4.1, 10.356, -8.615], [4.178, 6.235, -8.62], [8.328, 6.226, -8.473], [-0.011, -0.002, -7.286], [8.279, 4.136, -7.204], [8.356, 8.335, -7.248], [4.144, 0.026, -7.293], [4.153, 4.158, -7.256], [4.174, 8.29, -7.23], [6.22, -0.015, -5.936], [6.204, 4.15, -5.886], [6.264, 8.331, -5.914], [2.072, 0.016, -5.933], [2.075, 4.138, -5.91], [2.104, 8.317, -5.892], [6.233, 10.389, -4.298], [6.233, 2.078, -4.298], [6.233, 6.233, -4.298], [2.078, 10.389, -4.298], [2.078, 2.078, -4.298], [2.078, 6.233, -4.298], [0.0, 10.389, -2.695], [0.0, 2.078, -2.695], [0.0, 6.233, -2.695], [4.156, 10.389, -2.695], [4.156, 2.078, -2.695], [4.156, 6.233, -2.695], [0.0, 0.0, -1.348], [8.311, 4.156, -1.348], [8.311, 8.311, -1.348], [4.156, 0.0, -1.348], [4.156, 4.156, -1.348], [4.156, 8.311, -1.348], [6.233, 0.0, 0.0], [6.233, 4.156, 0.0], [6.233, 8.311, 0.0], [2.078, 0.0, 0.0], [2.078, 4.156, 0.0], [2.078, 8.311, 0.0], [6.233, 10.389, 1.603], [6.233, 2.078, 1.603], [6.233, 6.233, 1.603], [2.078, 10.389, 1.603], [2.078, 2.078, 1.603], [2.078, 6.233, 1.603], [0.0, 10.389, 3.206], [0.0, 2.078, 3.206], [0.0, 6.233, 3.206], [4.156, 10.389, 3.206], [4.156, 2.078, 3.206], [4.156, 6.233, 3.206], [0.0, 0.0, 4.554], [8.311, 4.156, 4.554], [8.311, 8.311, 4.554], [4.156, 0.0, 4.554], [4.156, 4.156, 4.554], [4.156, 8.311, 4.554], [6.23, 0.02, 5.92], [6.238, 4.185, 5.872], [6.244, 8.317, 5.938], [2.063, 0.087, 5.925], [2.076, 4.067, 5.93], [2.08, 8.166, 5.881], [1.962, 10.34, 7.265], [6.135, 2.137, 7.48], [6.436, 6.214, 7.528], [6.2, 10.421, 7.518], [2.149, 6.102, 7.568], [1.965, 2.077, 7.701], [4.329, 6.11, 9.097], [0.144, 6.473, 9.161], [3.844, 10.288, 9.135], [4.148, 2.14, 9.228], [8.074, 2.112, 9.242], [0.298, 10.67, 9.394], [6.228, 10.473, 10.188], [8.292, 4.35, 10.289], [4.42, 12.395, 10.442], [4.35, 8.135, 10.482], [4.467, 4.248, 10.748], [7.783, 0.098, 10.872], [2.068, 11.04, 11.22], [1.919, 8.463, 11.345], [7.983, 9.758, 11.874], [6.706, 5.582, 12.107], [2.486, 5.402, 12.158], [1.347, 1.522, 12.218], [5.332, 1.562, 12.335], [4.162, 10.062, 12.345], [5.959, 8.16, 12.7], [0.432, 7.069, 12.651], [6.086, 11.632, 12.797], [3.278, 3.005, 12.839], [0.462, 3.998, 12.85], [3.326, -0.041, 12.872], [3.302, 7.667, 13.401], [0.523, 11.847, 13.436], [1.89, 9.805, 13.554], [6.041, 3.584, 13.621], [4.627, 5.614, 13.628], [7.484, 1.476, 13.659], [7.446, 9.267, 14.388], [7.424, 6.109, 14.458], [1.864, 5.094, 14.518], [1.935, 1.976, 14.582], [4.685, 0.975, 14.653], [4.73, 10.337, 14.654], [1.212, 7.697, 15.175], [5.351, 7.712, 15.229], [6.83, 11.874, 15.293], [2.554, 11.834, 15.302], [3.984, 3.568, 15.323], [8.113, 3.538, 15.33], [0.507, 10.264, 16.032], [3.297, 6.16, 16.038], [6.034, 5.138, 16.063], [3.26, 9.239, 16.071], [0.509, 0.954, 16.108], [6.079, 1.995, 16.135], [6.079, 9.777, 16.892], [0.512, 5.648, 16.888], [3.276, 1.47, 16.948], [7.448, 7.711, 16.883], [1.892, 3.558, 16.973], [4.683, 11.863, 16.967], [7.451, -0.096, 17.792], [1.902, 8.222, 17.711], [4.669, 4.06, 17.796], [1.887, 11.362, 17.786], [4.678, 7.218, 17.753], [7.429, 3.053, 17.804], [8.132, 9.787, 18.549], [2.59, 5.649, 18.55], [5.359, 1.472, 18.606], [3.978, 9.792, 18.56], [6.753, 5.638, 18.55], [1.199, 1.481, 18.603], [6.048, 11.359, 19.383], [0.505, 7.216, 19.322], [3.28, 3.059, 19.376], [6.062, 8.213, 19.329], [0.525, 4.068, 19.377], [3.282, -0.095, 19.392], [3.284, 7.716, 20.156], [6.062, 3.551, 20.206], [0.498, 11.867, 20.206], [4.67, 5.64, 20.209], [7.434, 1.472, 20.259], [1.9, 9.793, 20.208]]}, "structure_relaxed_in_r2scan": {"lattice_angstrom": [[8.311, 0.0, 0.0], [0.0, 12.467, 0.0], [3.208, 1.471, 37.124]], "species": ["V", "V", "V", "V", "V", "V", "Pd", "Pd", "Pd", "Pd", "Pd", "Pd", "V", "V", "V", "V", "V", "V", "V", "V", "V", "V", "V", "V", "V", "V", "V", "V", "V", "V", "As", "As", "As", "As", "As", "As", "Pd", "In", "In", "In", "In", "In", "In", "As", "As", "As", "As", "As", "As", "Al", "Al", "Al", "Al", "Al", "Al", "As", "As", "As", "As", "As", "As", "In", "In", "In", "In", "In", "In", "As", "As", "As", "As", "As", "As", "Al", "Al", "Al", "Al", "Al", "Al", "As", "As", "As", "As", "As", "As", "In", "In", "In", "In", "In", "In", "As", "As", "As", "As", "As", "As", "Al", "Al", "Al", "Al", "Al", "Al", "As", "As", "As", "As", "As", "As", "In", "In", "In", "In", "In", "In", "As", "As", "As", "As", "As", "As", "Pd", "Al", "Al", "Al", "Al", "Al", "V", "As", "Al", "As", "As", "As", "As", "As", "V", "V", "V", "V", "V", "V", "V", "V", "V", "V", "V", "V", "V", "V", "V", "V", "V", "V", "Pd", "Pd", "Pd", "Pd", "Pd", "Pd", "V", "V", "V", "V", "V", "V", "V", "V", "V", "V", "V", "V", "V", "V", "V", "V", "V", "V", "Pd", "Pd", "Pd", "Pd", "Pd", "Pd", "V", "V", "V", "V", "V", "V", "V", "V", "V", "V", "V", "V"], "cartesian_positions_angstrom": [[4.276, 4.662, -16.084], [7.019, 0.531, -16.044], [4.201, 7.842, -16.079], [7.0, 3.638, -16.05], [1.455, 11.958, -16.029], [1.488, 8.858, -16.026], [6.312, 6.241, -15.316], [0.775, 2.098, -15.256], [2.157, 6.28, -15.293], [7.696, 10.398, -15.271], [4.945, 2.086, -15.266], [3.518, 10.389, -15.224], [8.378, 7.823, -14.489], [8.395, 4.694, -14.51], [5.632, 8.822, -14.47], [2.854, 3.667, -14.499], [5.6, 11.936, -14.427], [2.892, 0.531, -14.452], [8.396, 0.02, -13.684], [4.225, 6.234, -13.67], [5.663, 4.152, -13.596], [2.841, 8.335, -13.489], [6.997, 2.139, -13.488], [1.437, 10.34, -13.458], [6.972, 6.59, -12.821], [1.57, 2.652, -12.83], [1.525, 5.745, -12.819], [6.981, 9.844, -12.801], [4.32, 10.879, -12.768], [4.297, 1.739, -12.759], [5.014, 8.199, -12.168], [3.561, 4.231, -12.181], [0.633, 8.119, -12.099], [7.855, 4.188, -12.13], [6.307, 12.452, -12.12], [2.256, 0.116, -12.117], [0.186, 11.465, -11.128], [2.394, 9.978, -10.656], [6.158, 2.288, -10.475], [6.297, 6.239, -10.212], [2.042, 6.12, -10.187], [1.933, 2.229, -10.152], [6.245, 10.162, -10.106], [0.207, 10.402, -8.682], [8.116, 2.08, -8.616], [4.126, 2.109, -8.678], [4.098, 10.361, -8.631], [4.172, 6.228, -8.616], [8.316, 6.218, -8.486], [-0.044, -0.021, -7.284], [8.25, 4.13, -7.206], [8.349, 8.337, -7.264], [4.111, 0.033, -7.296], [4.123, 4.148, -7.257], [4.175, 8.292, -7.239], [6.191, -0.017, -5.924], [6.179, 4.154, -5.879], [6.263, 8.328, -5.908], [2.044, 0.014, -5.922], [2.049, 4.143, -5.9], [2.099, 8.315, -5.894], [6.233, 10.389, -4.298], [6.233, 2.078, -4.298], [6.233, 6.233, -4.298], [2.078, 10.389, -4.298], [2.078, 2.078, -4.298], [2.078, 6.233, -4.298], [0.0, 10.389, -2.695], [0.0, 2.078, -2.695], [0.0, 6.233, -2.695], [4.156, 10.389, -2.695], [4.156, 2.078, -2.695], [4.156, 6.233, -2.695], [0.0, 0.0, -1.348], [8.311, 4.156, -1.348], [8.311, 8.311, -1.348], [4.156, 0.0, -1.348], [4.156, 4.156, -1.348], [4.156, 8.311, -1.348], [6.233, 0.0, 0.0], [6.233, 4.156, 0.0], [6.233, 8.311, 0.0], [2.078, 0.0, 0.0], [2.078, 4.156, 0.0], [2.078, 8.311, 0.0], [6.233, 10.389, 1.603], [6.233, 2.078, 1.603], [6.233, 6.233, 1.603], [2.078, 10.389, 1.603], [2.078, 2.078, 1.603], [2.078, 6.233, 1.603], [0.0, 10.389, 3.206], [0.0, 2.078, 3.206], [0.0, 6.233, 3.206], [4.156, 10.389, 3.206], [4.156, 2.078, 3.206], [4.156, 6.233, 3.206], [0.0, 0.0, 4.554], [8.311, 4.156, 4.554], [8.311, 8.311, 4.554], [4.156, 0.0, 4.554], [4.156, 4.156, 4.554], [4.156, 8.311, 4.554], [6.23, 0.019, 5.909], [6.239, 4.183, 5.869], [6.246, 8.296, 5.929], [2.067, 0.07, 5.914], [2.075, 4.074, 5.924], [2.08, 8.171, 5.878], [2.018, 10.335, 7.287], [6.154, 2.132, 7.477], [6.436, 6.202, 7.541], [6.19, 10.403, 7.497], [2.107, 6.11, 7.573], [1.968, 2.066, 7.674], [4.306, 6.086, 9.084], [0.122, 6.469, 9.18], [3.913, 10.192, 9.132], [4.149, 2.107, 9.178], [8.101, 2.104, 9.232], [0.371, 10.732, 9.383], [6.277, 10.645, 10.144], [8.333, 4.335, 10.308], [4.403, 12.384, 10.422], [4.325, 8.09, 10.517], [4.376, 4.21, 10.709], [7.81, 0.139, 10.88], [2.082, 11.009, 11.225], [1.896, 8.463, 11.397], [7.97, 9.819, 11.86], [6.685, 5.564, 12.114], [2.473, 5.419, 12.136], [1.332, 1.608, 12.215], [5.339, 1.626, 12.316], [4.162, 10.098, 12.341], [5.929, 8.133, 12.752], [0.383, 7.116, 12.722], [6.066, 11.69, 12.794], [3.296, 3.066, 12.881], [0.452, 4.038, 12.886], [3.33, 0.018, 12.864], [3.31, 7.682, 13.422], [0.542, 11.881, 13.422], [1.86, 9.866, 13.574], [6.007, 3.602, 13.668], [4.597, 5.651, 13.617], [7.484, 1.48, 13.645], [7.455, 9.279, 14.363], [7.402, 6.112, 14.485], [1.904, 5.107, 14.525], [1.93, 1.982, 14.586], [4.663, 1.003, 14.631], [4.75, 10.288, 14.624], [1.207, 7.706, 15.219], [5.353, 7.704, 15.27], [6.794, 11.875, 15.3], [2.566, 11.846, 15.306], [3.983, 3.595, 15.381], [8.123, 3.56, 15.349], [0.509, 10.289, 16.032], [3.284, 6.184, 16.076], [6.034, 5.16, 16.087], [3.262, 9.227, 16.087], [0.488, 0.955, 16.121], [6.105, 1.98, 16.128], [6.072, 9.806, 16.874], [0.515, 5.643, 16.895], [3.271, 1.497, 16.944], [7.457, 7.737, 16.886], [1.886, 3.581, 16.991], [4.664, 11.878, 16.951], [7.45, -0.094, 17.804], [1.898, 8.224, 17.747], [4.68, 4.053, 17.833], [1.897, 11.371, 17.792], [4.685, 7.227, 17.777], [7.443, 3.073, 17.82], [8.131, 9.782, 18.553], [2.599, 5.658, 18.578], [5.364, 1.472, 18.603], [3.983, 9.794, 18.569], [6.762, 5.666, 18.568], [1.202, 1.472, 18.602], [6.057, 11.36, 19.383], [0.527, 7.227, 19.338], [3.288, 3.07, 19.386], [6.049, 8.219, 19.348], [0.523, 4.064, 19.367], [3.288, -0.105, 19.377], [3.287, 7.726, 20.191], [6.06, 3.554, 20.213], [0.503, 11.864, 20.219], [4.672, 5.669, 20.24], [7.436, 1.469, 20.276], [1.913, 9.782, 20.232]]}}, {"contact_face": "(100)", "contact_strains_percent": [-2.8, -2.8], "area_angstrom2": 86.3, "formula": "Al20As45In20Pd31V81", "electron_barrier_eV": 0.64, "hole_barrier_eV": 0.72, "interface_energy_J_per_m2": 0.91, "rough_electron_barriers_at_the_semiconductors_upper_and_lower_faces_from_the_field_in_its_middle_eV": [1.1, 0.19], "k_mesh": [4, 4, 1], "largest_force_eV_per_angstrom": 0.059, "relaxation_settled": true, "thickest_mixed_layer_angstrom": 2.1, "contact_atoms": 112, "contact_atoms_over_3.6_angstrom_from_the_semiconductors": 71, "structure_from_the_learned_potential": {"lattice_angstrom": [[4.156, 8.311, 0.0], [-8.311, 4.156, 0.0], [3.459, 3.214, 41.626]], "species": ["V", "V", "V", "V", "V", "Pd", "V", "V", "V", "Pd", "Pd", "V", "V", "V", "V", "Pd", "As", "As", "As", "V", "As", "As", "Pd", "Pd", "In", "In", "V", "In", "In", "As", "As", "As", "As", "As", "In", "Al", "Al", "Al", "Al", "Al", "As", "As", "As", "As", "As", "In", "In", "In", "In", "In", "As", "As", "As", "As", "As", "Al", "Al", "Al", "Al", "Al", "As", "As", "As", "As", "As", "In", "In", "In", "In", "In", "As", "As", "As", "As", "As", "Al", "Al", "Al", "Al", "Al", "As", "As", "As", "As", "As", "In", "In", "In", "In", "In", "As", "As", "As", "As", "As", "Al", "Al", "Al", "Al", "As", "Al", "Pd", "Pd", "As", "As", "Pd", "Pd", "V", "Pd", "V", "V", "V", "V", "V", "V", "As", "As", "V", "V", "V", "V", "V", "V", "V", "V", "V", "V", "V", "Pd", "V", "Pd", "Pd", "Pd", "V", "V", "V", "V", "V", "V", "V", "V", "V", "V", "V", "V", "Pd", "Pd", "Pd", "Pd", "V", "V", "V", "V", "V", "V", "V", "V", "Pd", "Pd", "Pd", "Pd", "V", "V", "V", "V", "V", "V", "V", "V", "V", "V", "V", "V", "V", "V", "V", "V", "Pd", "Pd", "Pd", "Pd", "V", "V", "V", "V", "V", "V", "V", "V", "Pd", "Pd", "Pd", "Pd", "V", "V", "V", "V"], "cartesian_positions_angstrom": [[1.593, 8.874, -14.944], [-0.498, 4.693, -14.957], [-2.534, 10.924, -14.821], [-4.591, 6.802, -14.669], [3.13, 6.812, -13.748], [0.575, 6.75, -13.725], [-4.15, 2.563, -13.665], [-0.057, 0.569, -13.694], [-3.034, 4.791, -13.636], [-1.553, 2.636, -13.571], [-5.729, 4.745, -13.53], [-6.238, 8.76, -13.603], [1.08, 2.746, -13.68], [-2.022, 6.768, -13.592], [-0.89, 8.917, -13.538], [-3.599, 8.903, -13.401], [1.775, 8.687, -12.43], [-3.107, 11.273, -12.352], [-0.496, 4.712, -12.44], [-4.484, 6.764, -11.981], [-4.31, 4.083, -11.579], [-2.186, 8.049, -11.376], [0.241, 6.802, -11.015], [0.12, 9.871, -11.064], [2.664, 5.332, -10.986], [-7.073, 6.154, -11.057], [-2.476, 5.61, -11.154], [-2.029, 3.08, -9.908], [-2.256, 10.38, -9.89], [-4.424, 6.329, -8.975], [0.582, 6.305, -8.596], [0.066, 2.037, -8.671], [-4.505, 10.368, -8.647], [-4.14, 2.026, -8.5], [-1.929, 5.838, -8.465], [-4.334, 4.23, -7.39], [-4.168, 8.286, -7.358], [-0.081, -0.011, -7.307], [0.216, 4.105, -7.293], [0.048, 8.277, -7.174], [-6.315, 4.155, -5.936], [-6.136, 8.287, -5.864], [2.099, 8.336, -5.857], [-2.078, 4.206, -6.047], [-2.101, 8.295, -5.945], [-2.078, 10.389, -4.298], [-6.233, 6.233, -4.298], [2.078, 6.233, -4.298], [-2.078, 2.078, -4.298], [-2.078, 6.233, -4.298], [-4.156, 2.078, -2.695], [-4.156, 6.233, -2.695], [-4.156, 10.389, -2.695], [0.0, 2.078, -2.695], [0.0, 6.233, -2.695], [-4.156, 4.156, -1.348], [-4.156, 8.311, -1.348], [0.0, 0.0, -1.348], [0.0, 4.156, -1.348], [0.0, 8.311, -1.348], [-6.233, 4.156, 0.0], [-6.233, 8.311, 0.0], [2.078, 8.311, 0.0], [-2.078, 4.156, 0.0], [-2.078, 8.311, 0.0], [-2.078, 10.389, 1.603], [-6.233, 6.233, 1.603], [2.078, 6.233, 1.603], [-2.078, 2.078, 1.603], [-2.078, 6.233, 1.603], [-4.156, 2.078, 3.206], [-4.156, 6.233, 3.206], [-4.156, 10.389, 3.206], [0.0, 2.078, 3.206], [0.0, 6.233, 3.206], [-4.156, 4.156, 4.554], [-4.156, 8.311, 4.554], [0.0, 0.0, 4.554], [0.0, 4.156, 4.554], [0.0, 8.311, 4.554], [-6.234, 4.134, 5.92], [-6.233, 8.356, 5.902], [2.078, 8.278, 5.875], [-2.089, 4.138, 5.908], [-2.07, 8.388, 5.892], [-2.023, 6.289, 7.431], [-2.168, 2.016, 7.487], [-6.26, 6.262, 7.469], [2.278, 6.265, 7.553], [-2.102, 10.414, 7.63], [0.068, 6.12, 9.013], [-4.114, 6.145, 8.99], [-0.06, 2.01, 9.052], [0.002, 10.071, 9.214], [-4.114, 10.118, 9.284], [-4.081, 12.326, 10.213], [-3.795, 3.961, 10.175], [-0.421, 4.088, 10.303], [-0.603, 7.128, 11.12], [-6.006, 4.479, 11.351], [-4.023, 6.665, 11.386], [-0.592, 9.618, 11.689], [-2.178, 5.067, 11.745], [2.578, 8.284, 12.098], [1.38, 3.925, 12.112], [-2.21, 7.73, 13.065], [-4.365, 3.762, 13.169], [2.125, 6.016, 13.196], [-0.186, 1.783, 13.38], [-5.904, 5.958, 13.389], [-2.868, 1.662, 13.406], [0.466, 7.918, 13.474], [-4.906, 7.867, 13.52], [-0.338, 5.821, 13.563], [-6.947, 3.893, 13.559], [-3.68, 9.936, 13.612], [-1.692, 3.762, 13.815], [-1.215, 9.924, 14.427], [-3.265, 5.804, 14.49], [3.0, 7.908, 14.629], [0.944, 3.858, 14.635], [-5.317, 4.252, 15.719], [-3.176, 8.393, 15.718], [-1.201, 7.42, 15.712], [-3.307, 3.256, 15.77], [0.967, 6.359, 15.77], [-5.326, 9.487, 15.773], [-7.412, 5.334, 15.84], [0.9, 8.961, 15.848], [-1.165, 2.185, 15.887], [-5.328, 6.852, 15.878], [-3.245, 11.027, 15.952], [-1.156, 4.837, 16.005], [-1.15, 9.976, 17.003], [2.968, 7.926, 17.088], [-3.274, 5.841, 17.002], [0.932, 3.76, 17.089], [-2.743, 1.676, 18.278], [-6.887, 3.738, 18.269], [-0.655, 5.84, 18.302], [-4.805, 7.904, 18.268], [-1.698, 3.771, 18.323], [-5.836, 5.841, 18.291], [0.389, 7.935, 18.277], [-3.755, 9.989, 18.308], [-4.298, 3.761, 18.228], [-0.125, 1.685, 18.282], [-2.206, 7.912, 18.216], [1.951, 5.842, 18.252], [-1.172, 9.99, 19.466], [2.984, 7.918, 19.459], [-3.248, 5.838, 19.445], [0.905, 3.768, 19.463], [-3.271, 3.258, 20.704], [-7.409, 5.325, 20.702], [-1.189, 7.409, 20.698], [-5.337, 9.485, 20.699], [0.908, 8.961, 20.705], [-3.248, 11.04, 20.704], [-1.171, 4.81, 20.724], [-5.323, 6.885, 20.693], [-5.298, 4.273, 20.708], [-1.159, 2.2, 20.7], [-3.222, 8.424, 20.695], [0.924, 6.357, 20.703], [-1.171, 10.001, 21.932], [2.986, 7.92, 21.937], [-3.253, 5.842, 21.952], [0.911, 3.765, 21.933], [-2.742, 1.683, 23.13], [-6.88, 3.754, 23.119], [-0.659, 5.84, 23.145], [-4.805, 7.921, 23.11], [-1.69, 3.777, 23.13], [-5.835, 5.851, 23.112], [0.388, 7.942, 23.139], [-3.755, 10.013, 23.128], [-4.286, 3.76, 23.19], [-0.136, 1.689, 23.118], [-2.205, 7.927, 23.163], [1.944, 5.848, 23.142], [-1.171, 10.0, 24.397], [2.984, 7.921, 24.317], [-3.249, 5.847, 24.352], [0.909, 3.764, 24.308], [-3.268, 3.257, 25.689], [-7.4, 5.323, 25.512], [-1.193, 7.428, 25.64], [-5.34, 9.485, 25.579], [0.892, 8.983, 25.547], [-3.222, 11.038, 25.536], [-1.19, 4.803, 25.535], [-5.309, 6.884, 25.505], [-5.288, 4.27, 25.661], [-1.162, 2.209, 25.548], [-3.234, 8.437, 25.611], [0.903, 6.363, 25.587]]}, "structure_relaxed_in_r2scan": {"lattice_angstrom": [[4.156, 8.311, 0.0], [-8.311, 4.156, 0.0], [3.512, 3.201, 41.635]], "species": ["V", "V", "V", "V", "V", "Pd", "V", "V", "V", "Pd", "Pd", "V", "V", "V", "V", "Pd", "As", "As", "As", "V", "As", "As", "Pd", "Pd", "In", "In", "V", "In", "In", "As", "As", "As", "As", "As", "In", "Al", "Al", "Al", "Al", "Al", "As", "As", "As", "As", "As", "In", "In", "In", "In", "In", "As", "As", "As", "As", "As", "Al", "Al", "Al", "Al", "Al", "As", "As", "As", "As", "As", "In", "In", "In", "In", "In", "As", "As", "As", "As", "As", "Al", "Al", "Al", "Al", "Al", "As", "As", "As", "As", "As", "In", "In", "In", "In", "In", "As", "As", "As", "As", "As", "Al", "Al", "Al", "Al", "As", "Al", "Pd", "Pd", "As", "As", "Pd", "Pd", "V", "Pd", "V", "V", "V", "V", "V", "V", "As", "As", "V", "V", "V", "V", "V", "V", "V", "V", "V", "V", "V", "Pd", "V", "Pd", "Pd", "Pd", "V", "V", "V", "V", "V", "V", "V", "V", "V", "V", "V", "V", "Pd", "Pd", "Pd", "Pd", "V", "V", "V", "V", "V", "V", "V", "V", "Pd", "Pd", "Pd", "Pd", "V", "V", "V", "V", "V", "V", "V", "V", "V", "V", "V", "V", "V", "V", "V", "V", "Pd", "Pd", "Pd", "Pd", "V", "V", "V", "V", "V", "V", "V", "V", "Pd", "Pd", "Pd", "Pd", "V", "V", "V", "V"], "cartesian_positions_angstrom": [[1.511, 8.882, -14.993], [-0.519, 4.717, -14.985], [-2.551, 10.898, -14.838], [-4.676, 6.83, -14.655], [3.046, 6.847, -13.653], [0.505, 6.792, -13.76], [-4.179, 2.581, -13.584], [-0.114, 0.586, -13.614], [-3.094, 4.772, -13.574], [-1.624, 2.644, -13.774], [-5.783, 4.747, -13.566], [-6.341, 8.764, -13.502], [0.98, 2.706, -13.7], [-2.073, 6.765, -13.586], [-0.956, 8.933, -13.521], [-3.666, 8.903, -13.386], [1.71, 8.789, -12.516], [-3.141, 11.238, -12.388], [-0.594, 4.651, -12.499], [-4.529, 6.784, -12.105], [-4.43, 4.091, -11.508], [-2.204, 8.022, -11.375], [0.121, 6.663, -11.002], [0.122, 9.712, -10.982], [2.662, 5.451, -10.949], [-7.094, 6.122, -11.089], [-2.535, 5.552, -11.222], [-2.087, 3.073, -9.864], [-2.209, 10.492, -9.935], [-4.44, 6.293, -8.921], [0.684, 6.291, -8.564], [0.075, 2.057, -8.695], [-4.414, 10.353, -8.626], [-4.154, 2.025, -8.448], [-1.852, 6.026, -8.675], [-4.268, 4.251, -7.342], [-4.146, 8.254, -7.343], [-0.049, 0.004, -7.316], [0.189, 4.126, -7.292], [0.085, 8.269, -7.156], [-6.287, 4.158, -5.927], [-6.142, 8.29, -5.867], [2.134, 8.331, -5.848], [-2.055, 4.186, -6.017], [-2.077, 8.296, -5.93], [-2.078, 10.389, -4.298], [-6.233, 6.233, -4.298], [2.078, 6.233, -4.298], [-2.078, 2.078, -4.298], [-2.078, 6.233, -4.298], [-4.156, 2.078, -2.695], [-4.156, 6.233, -2.695], [-4.156, 10.389, -2.695], [0.0, 2.078, -2.695], [0.0, 6.233, -2.695], [-4.156, 4.156, -1.348], [-4.156, 8.311, -1.348], [0.0, 0.0, -1.348], [0.0, 4.156, -1.348], [0.0, 8.311, -1.348], [-6.233, 4.156, 0.0], [-6.233, 8.311, 0.0], [2.078, 8.311, 0.0], [-2.078, 4.156, 0.0], [-2.078, 8.311, 0.0], [-2.078, 10.389, 1.603], [-6.233, 6.233, 1.603], [2.078, 6.233, 1.603], [-2.078, 2.078, 1.603], [-2.078, 6.233, 1.603], [-4.156, 2.078, 3.206], [-4.156, 6.233, 3.206], [-4.156, 10.389, 3.206], [0.0, 2.078, 3.206], [0.0, 6.233, 3.206], [-4.156, 4.156, 4.554], [-4.156, 8.311, 4.554], [0.0, 0.0, 4.554], [0.0, 4.156, 4.554], [0.0, 8.311, 4.554], [-6.236, 4.132, 5.908], [-6.23, 8.356, 5.896], [2.086, 8.271, 5.873], [-2.086, 4.14, 5.909], [-2.07, 8.381, 5.889], [-2.009, 6.287, 7.445], [-2.144, 2.007, 7.485], [-6.267, 6.256, 7.455], [2.304, 6.256, 7.555], [-2.1, 10.413, 7.618], [0.093, 6.118, 8.995], [-4.128, 6.159, 8.97], [-0.038, 2.015, 9.068], [0.009, 10.083, 9.183], [-4.094, 10.089, 9.293], [-4.085, 12.309, 10.198], [-3.762, 3.965, 10.129], [-0.396, 4.108, 10.308], [-0.607, 7.137, 11.092], [-5.995, 4.457, 11.319], [-4.061, 6.649, 11.374], [-0.548, 9.619, 11.658], [-2.184, 5.082, 11.707], [2.618, 8.311, 12.104], [1.373, 3.926, 12.181], [-2.242, 7.738, 12.978], [-4.374, 3.721, 13.087], [2.152, 6.04, 13.218], [-0.198, 1.823, 13.397], [-5.904, 5.92, 13.383], [-2.861, 1.664, 13.484], [0.475, 7.906, 13.438], [-4.854, 7.871, 13.586], [-0.37, 5.844, 13.535], [-7.019, 3.908, 13.492], [-3.628, 9.928, 13.552], [-1.739, 3.803, 13.781], [-1.211, 9.909, 14.423], [-3.346, 5.802, 14.441], [2.98, 7.899, 14.639], [0.908, 3.876, 14.685], [-5.316, 4.288, 15.686], [-3.143, 8.383, 15.675], [-1.217, 7.445, 15.747], [-3.355, 3.274, 15.739], [0.942, 6.39, 15.748], [-5.321, 9.511, 15.719], [-7.397, 5.344, 15.822], [0.89, 8.961, 15.872], [-1.185, 2.203, 15.866], [-5.352, 6.885, 15.894], [-3.241, 11.028, 15.928], [-1.192, 4.856, 15.982], [-1.154, 10.01, 17.047], [2.962, 7.937, 17.118], [-3.305, 5.858, 17.054], [0.903, 3.775, 17.106], [-2.763, 1.684, 18.278], [-6.9, 3.74, 18.259], [-0.678, 5.834, 18.293], [-4.823, 7.902, 18.273], [-1.697, 3.79, 18.302], [-5.848, 5.86, 18.294], [0.379, 7.951, 18.273], [-3.761, 10.018, 18.286], [-4.299, 3.781, 18.243], [-0.139, 1.69, 18.271], [-2.226, 7.934, 18.232], [1.944, 5.848, 18.226], [-1.183, 10.001, 19.489], [2.98, 7.928, 19.487], [-3.246, 5.855, 19.488], [0.9, 3.779, 19.482], [-3.294, 3.273, 20.727], [-7.422, 5.338, 20.693], [-1.213, 7.423, 20.701], [-5.345, 9.497, 20.669], [0.897, 8.97, 20.708], [-3.248, 11.051, 20.713], [-1.179, 4.812, 20.728], [-5.327, 6.89, 20.712], [-5.293, 4.27, 20.725], [-1.166, 2.206, 20.687], [-3.223, 8.434, 20.71], [0.919, 6.363, 20.669], [-1.173, 10.011, 21.928], [2.979, 7.927, 21.917], [-3.258, 5.85, 21.934], [0.904, 3.772, 21.911], [-2.763, 1.674, 23.156], [-6.885, 3.744, 23.157], [-0.67, 5.835, 23.166], [-4.812, 7.909, 23.149], [-1.69, 3.792, 23.163], [-5.836, 5.868, 23.159], [0.381, 7.96, 23.144], [-3.746, 10.027, 23.145], [-4.292, 3.773, 23.213], [-0.143, 1.692, 23.1], [-2.21, 7.931, 23.171], [1.939, 5.855, 23.09], [-1.166, 10.004, 24.412], [2.978, 7.929, 24.283], [-3.253, 5.846, 24.33], [0.915, 3.763, 24.268], [-3.302, 3.264, 25.751], [-7.407, 5.329, 25.532], [-1.206, 7.44, 25.67], [-5.338, 9.478, 25.517], [0.894, 8.97, 25.577], [-3.232, 11.043, 25.555], [-1.182, 4.811, 25.554], [-5.31, 6.88, 25.572], [-5.292, 4.266, 25.742], [-1.168, 2.208, 25.529], [-3.225, 8.426, 25.631], [0.899, 6.373, 25.512]]}}], "notes_on_the_results": {"notes": ["in cells 1 and 2 the two interfaces together are rich in the semiconductor's anions, as the search could choose among a face's endings and add atoms; a real contact with fewer to draw on could have another barrier", "in all of its cells the two crystals have mixed, so the interface isn't abrupt: the barrier there is that of the mixed layer found, and not of the contact's own crystal and face, and the interface energy includes the heat of that reaction, as far as this thin cell and short search let it go", "the search could add or remove atoms at the chemical potentials given, as if from a reservoir, and the interface energy includes what that gained; had the two crystals been their only source, with pure elements left over or the alloy's proportions shifted, the same cells would give 1.05 J/m², or less if those elements reacted in turn", "along (001) this ordered alloy is a stack of pure planes, and the search tried only three of each face's four endings, so which parent compound's layer meets the contact, and a surplus of up to a plane, may come from that limit or from only a slight preference"]}, "run_times": ["structure search with the learned potential PET-MAD, 2 runs (195 to 197 atoms): 677 to 1,216 s each on 16 vCPUs (AMD EPYC, Intel Xeon).", "r²SCAN relaxation in our DFT code, 2 runs (195 to 197 atoms): 290 to 927 s each on 60 vCPUs (AMD EPYC, Intel Xeon).", "r²SCAN single point in our DFT code (195 atoms): 551 s on 60 vCPUs (AMD EPYC).", "r²SCAN single point in our DFT code (197 atoms): 295 s on 60 vCPUs (AMD EPYC)."]}